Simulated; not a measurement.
{"material": "amorphous SiO₂/largely crystalline HfO₂ with an oxide layer of Sn, at 3.6×10¹⁴ cations/cm²", "family": "thinner and thicker dipole layers between amorphous silica and largely crystalline hafnia", "design": {"dopant": "Sn", "codopant": null, "share": 50, "cations": 4}, "added_cations_1e14_per_cm2": {"Sn": 3.63}, "method": "Learned potentials made this structure. NEP89 quenched the two films, and PET-MAD relaxed them, and then, with every mass set to 25 u, melted the middle of the stack at 5000 K, held it at 3200 K for 4.5 ps, cooled it to 1400 K in 9 ps and then to 100 K, and relaxed it. r²SCAN at 500 eV (PAW, Γ point, dipole correction) then relaxed it for up to 12 steps, towards 0.12 eV/Å. Atoms tagged 0 stayed where the potentials put them, and those tagged 2 moved as one body. The undoped stacks' and crystalline oxides' values were calculated beforehand in the DFT code, with the same PAW files. A threshold shift is the vacuum step of a blank, which is the same stack with a layer of HfO₂, less this stack's. The blank's layer has as many cations as this one. What HSE06 adds to the blank is taken from a blank with eight. No cell was tested for whether bonds still join the silica to the hafnia.", "check_against_measurements": "At this dose the method failed its check. With La, Al and Y, mean shifts from the blank were 0.165 V off, where predicting no shift gives 0.166, though the three came out in the measured order. From the stack with no layer, which wasn't the check's zero, they were 0.05 V off. The measured values were interpolated or scaled from other doses, and the other elements and quantities are unchecked at this one. No measured shift was compared for Sn.", "limits": "There is no silicon channel, gate metal or fixed charge, and the layer was put at the interface by hand. The potentials have no explicit long-range electrostatics. PET-MAD's energies favour large dipoles more than r²SCAN's do, so it probably exaggerates differences between layers. The slab's free faces can set its gap. The melt's height is fixed by an assumed volume for each oxide, which the added thickness mostly repeats.", "note": "This is one small glass. Its step scatters from glass to glass by 0.6 to 1.2 V, depending on the layer, so only the mean of many is a prediction. A state's shares are as the DFT code divides it among the atoms, and another division would give other shares.", "zero_of_the_shifts": "The blank only adds HfO₂ to HfO₂, which should shift nothing, yet its vacuum step lies 0.21 ± 0.05 V from that of the stack with no layer, for an unknown cause. So the zero of these shifts is unsure by about that much, and those from the blank were mostly more negative than the measured ones. This layer's mean shift is negative from the blank and positive from the stack with no layer, so the calculation doesn't show which way it moves a threshold.", "threshold_shift_of_all_cells_V": {"mean": -0.082, "standard_error": 0.066, "cells": 118, "mean_from_the_stack_with_no_layer": 0.111}, "r2SCAN": {"vacuum_step_hafnia_less_silica_eV": -1.83, "slab_gap_eV": 2.896, "highest_filled_state_shares": {"Si": 0.07, "O": 0.93, "Hf": 0.0, "Sn": 0.0}, "lowest_empty_state_shares": {"Si": 0.02, "O": 0.6, "Hf": 0.11, "Sn": 0.26}, "threshold_shift_V": 0.244, "largest_force_left_eV_per_angstrom": 0.08, "dopants": {"Sn": {"effective_coordination_number": 4.74, "oxygen_bond_angstrom": 2.011, "share_of_its_oxygens_on_Si": 0.33, "share_of_its_oxygens_on_Hf": 0.67}}, "Si_O_Si_bridges": 41, "oxygens_on_one_Si": 13, "O_O_bonds": 0}, "structure_from_the_learned_potentials": {"cell_angstrom": [10.5, 10.5, 28.0], "elements": "Si Si Si Si O Si O O O O O O O O Si O Si O O O O Si Si O Si O Si Si O Si O Si O O Si O O Si Si O Si O O O Si O Si O O O O O O O O Si O O O Si O O O O O O Si O O O Si O O O O Hf Hf Hf O O Hf O Hf O Hf O O Hf O O Hf Hf O O Hf Hf O O Hf Hf O O O O Hf O O Hf O Hf O O Hf O O O O O O O Hf O O O O Hf Hf O O O O O Hf Hf O O O O O O O O Hf Hf Sn Sn O O O O Sn O O O Sn O", "tags": "101101010100101010011001100100000010100100011100110111110010110101011110122222222111122111122121111111221112212121212212111211212211122212122222111111111111", "positions_angstrom": [[6.034, 3.397, 11.908], [0.029, 0.477, 6.232], [1.31, 0.683, 15.636], [1.554, 0.814, 9.898], [0.359, 4.674, 5.593], [8.987, 2.725, 11.339], [9.82, 3.483, 7.615], [5.063, 2.219, 12.69], [0.684, 6.24, 7.803], [5.731, 4.764, 12.676], [0.181, 1.954, 5.581], [3.672, 9.9, 7.884], [10.1, 7.365, 10.188], [10.15, 7.222, 5.604], [4.309, 3.928, 9.562], [7.643, 7.976, 5.682], [10.315, 6.13, 9.164], [6.54, 6.491, 7.48], [8.519, 3.264, 5.312], [5.44, 3.121, 10.427], [8.834, 8.968, 11.967], [5.299, 6.483, 8.492], [2.772, 0.63, 7.283], [0.902, 8.34, 12.207], [8.22, 10.275, 11.21], [7.267, 3.893, 7.534], [9.726, 9.904, 8.753], [1.118, 3.66, 10.646], [4.418, 3.445, 7.983], [9.18, 8.419, 6.108], [9.658, 9.838, 5.433], [4.358, 3.107, 6.413], [4.987, 6.878, 5.401], [2.139, 1.494, 8.511], [1.689, 3.567, 15.168], [1.559, 10.446, 6.441], [6.376, 10.033, 7.46], [0.732, 6.16, 6.173], [6.57, 6.749, 5.892], [5.181, 8.043, 9.03], [3.713, 6.039, 6.064], [9.44, 8.628, 7.728], [3.912, 6.239, 7.668], [7.607, 3.123, 12.134], [5.183, 9.386, 8.134], [9.572, 6.547, 12.736], [8.556, 4.02, 8.489], [9.779, 0.637, 7.677], [0.675, 4.571, 14.447], [1.628, 0.436, 14.085], [2.232, 6.563, 5.671], [0.719, 2.148, 10.263], [5.059, 5.412, 9.668], [6.6, 10.433, 11.166], [8.547, 3.12, 9.818], [4.372, 2.459, 14.227], [7.074, 5.351, 5.241], [8.817, 5.601, 8.812], [10.316, 3.603, 11.829], [9.993, 3.36, 6.004], [0.678, 5.005, 9.938], [2.443, 0.33, 11.148], [3.708, 4.437, 5.716], [0.62, 10.013, 9.569], [3.584, 1.677, 6.324], [6.392, 1.7, 16.916], [7.146, 3.866, 5.91], [2.821, 3.756, 10.346], [7.094, 0.343, 13.807], [8.445, 10.005, 9.652], [9.957, 7.788, 11.77], [5.812, 2.971, 5.679], [6.5, 4.928, 16.937], [0.751, 6.679, 22.706], [7.754, 6.679, 22.699], [4.254, 0.06, 21.228], [6.003, 2.725, 22.329], [7.753, 0.062, 21.23], [6.003, 4.195, 20.936], [9.506, 6.724, 20.743], [9.502, 2.724, 22.335], [4.573, 6.197, 14.832], [2.218, 9.621, 12.794], [9.968, 6.693, 16.072], [5.686, 1.947, 18.795], [6.005, 6.723, 20.743], [9.504, 4.195, 20.945], [2.498, 4.727, 18.302], [0.218, 10.034, 16.145], [4.266, 5.419, 19.067], [3.884, 7.67, 15.768], [7.754, 5.31, 21.226], [7.749, 3.872, 22.756], [9.196, 1.652, 17.285], [0.754, 5.312, 21.231], [6.081, 6.14, 18.561], [9.066, 1.117, 11.605], [7.844, 5.437, 19.246], [9.499, 6.314, 18.451], [9.813, 2.567, 18.912], [0.798, 5.556, 19.078], [1.287, 3.023, 18.684], [2.5, 1.476, 20.746], [2.502, 9.448, 20.945], [7.056, 7.902, 16.183], [4.508, 0.891, 14.66], [4.148, 9.214, 12.736], [0.751, 0.062, 21.232], [6.005, 1.472, 20.746], [9.49, 5.578, 14.431], [2.5, 6.726, 20.748], [7.5, 6.631, 14.723], [4.253, 5.311, 21.227], [7.79, 7.438, 17.934], [4.255, 6.677, 22.701], [9.431, 4.296, 17.625], [9.502, 9.447, 20.94], [4.254, 3.87, 22.754], [2.887, 3.059, 14.144], [6.004, 9.444, 20.939], [2.521, 1.337, 18.579], [7.833, 0.058, 19.137], [3.916, 2.89, 18.474], [0.753, 1.43, 22.706], [2.487, 7.029, 17.13], [7.824, 3.363, 16.842], [2.503, 2.724, 22.332], [8.114, 4.126, 14.907], [7.752, 9.121, 22.756], [0.75, 9.122, 22.757], [0.505, 0.547, 18.984], [10.291, 8.286, 18.106], [9.275, 10.13, 17.912], [2.502, 7.974, 22.333], [4.254, 9.119, 22.755], [0.754, 3.872, 22.759], [5.338, 7.448, 17.27], [7.754, 1.429, 22.705], [4.312, 0.401, 19.078], [4.252, 1.428, 22.7], [2.503, 4.197, 20.942], [9.503, 1.475, 20.749], [6.004, 7.973, 22.329], [9.502, 7.973, 22.329], [5.473, 0.101, 12.719], [0.913, 8.073, 16.398], [2.21, 8.39, 14.832], [5.401, 3.304, 15.09], [0.86, 2.254, 15.681], [7.508, 2.901, 18.85], [6.317, 0.316, 15.578], [2.402, 4.298, 16.419], [5.464, 9.021, 15.41], [2.5, 0.546, 16.746], [6.179, 5.07, 14.62], [7.901, 9.719, 16.356]]}, "structure_after_r2SCAN": {"cell_angstrom": [10.5, 10.5, 28.0], "elements": "Si Si Si Si O Si O O O O O O O O Si O Si O O O O Si Si O Si O Si Si O Si O Si O O Si O O Si Si O Si O O O Si O Si O O O O O O O O Si O O O Si O O O O O O Si O O O Si O O O O Hf Hf Hf O O Hf O Hf O Hf O O Hf O O Hf Hf O O Hf Hf O O Hf Hf O O O O Hf O O Hf O Hf O O Hf O O O O O O O Hf O O O O Hf Hf O O O O O Hf Hf O O O O O O O O Hf Hf Sn Sn O O O O Sn O O O Sn O", "tags": "101101010100101010011001100100000010100100011100110111110010110101011110122222222111122111122121111111221112212121212212111211212211122212122222111111111111", "positions_angstrom": [[6.091, 3.51, 11.95], [0.029, 0.477, 6.232], [1.461, 0.922, 15.726], [1.523, 0.851, 9.896], [0.359, 4.674, 5.593], [9.031, 2.768, 11.357], [9.82, 3.483, 7.615], [5.127, 2.377, 12.806], [0.684, 6.24, 7.803], [5.866, 4.907, 12.705], [0.181, 1.954, 5.581], [3.672, 9.9, 7.884], [10.143, 7.393, 10.209], [10.15, 7.222, 5.604], [4.319, 3.931, 9.569], [7.643, 7.976, 5.682], [10.315, 6.15, 9.17], [6.54, 6.491, 7.48], [8.519, 3.264, 5.312], [5.443, 3.175, 10.498], [8.917, 9.025, 12.0], [5.299, 6.483, 8.492], [2.772, 0.63, 7.283], [0.986, 8.462, 12.237], [8.286, 10.32, 11.241], [7.267, 3.893, 7.534], [9.726, 9.904, 8.753], [1.128, 3.68, 10.628], [4.418, 3.445, 7.983], [9.18, 8.419, 6.108], [9.658, 9.838, 5.433], [4.358, 3.107, 6.413], [4.987, 6.878, 5.401], [2.139, 1.494, 8.511], [1.823, 3.803, 15.29], [1.559, 10.446, 6.441], [6.387, 10.091, 7.545], [0.732, 6.16, 6.173], [6.57, 6.749, 5.892], [5.181, 8.045, 9.023], [3.713, 6.039, 6.064], [9.44, 8.628, 7.728], [3.912, 6.239, 7.668], [7.652, 3.16, 12.164], [5.186, 9.405, 8.154], [9.685, 6.643, 12.777], [8.556, 4.02, 8.489], [9.779, 0.637, 7.677], [0.811, 4.802, 14.553], [1.789, 0.628, 14.179], [2.232, 6.563, 5.671], [0.679, 2.197, 10.187], [5.062, 5.417, 9.669], [6.676, 10.488, 11.324], [8.555, 3.158, 9.843], [4.5, 2.671, 14.36], [7.074, 5.351, 5.241], [8.817, 5.601, 8.812], [10.38, 3.62, 11.844], [9.993, 3.36, 6.004], [0.684, 5.038, 9.95], [2.399, 0.433, 11.182], [3.708, 4.437, 5.716], [0.617, 10.028, 9.575], [3.584, 1.677, 6.324], [6.554, 1.964, 17.048], [7.146, 3.866, 5.91], [2.825, 3.766, 10.343], [7.221, 0.597, 13.96], [8.459, 10.023, 9.679], [10.059, 7.868, 11.783], [5.812, 2.971, 5.679], [6.652, 5.14, 17.081], [0.934, 6.962, 22.844], [7.937, 6.962, 22.836], [4.436, 0.343, 21.366], [6.186, 3.008, 22.466], [7.936, 0.345, 21.368], [6.186, 4.478, 21.074], [9.688, 7.007, 20.881], [9.685, 3.007, 22.473], [4.745, 6.429, 14.879], [2.273, 9.781, 12.862], [10.114, 6.97, 16.125], [5.861, 2.23, 18.932], [6.187, 7.006, 20.881], [9.687, 4.478, 21.082], [2.669, 4.973, 18.439], [0.378, 10.273, 16.253], [4.438, 5.689, 19.205], [4.041, 7.892, 15.824], [7.937, 5.593, 21.363], [7.932, 4.155, 22.894], [9.376, 1.905, 17.424], [0.936, 5.595, 21.369], [6.25, 6.386, 18.667], [9.131, 1.162, 11.62], [8.021, 5.714, 19.382], [9.674, 6.565, 18.589], [9.971, 2.834, 19.048], [0.971, 5.817, 19.21], [1.451, 3.281, 18.828], [2.683, 1.758, 20.884], [2.685, 9.731, 21.082], [7.214, 8.127, 16.272], [4.652, 1.123, 14.849], [4.218, 9.452, 12.859], [0.934, 0.345, 21.369], [6.188, 1.755, 20.883], [9.633, 5.806, 14.528], [2.682, 7.009, 20.885], [7.633, 6.843, 14.806], [4.436, 5.594, 21.365], [7.951, 7.663, 18.012], [4.438, 6.96, 22.839], [9.596, 4.558, 17.744], [9.685, 9.73, 21.077], [4.437, 4.153, 22.892], [3.027, 3.29, 14.284], [6.187, 9.727, 21.077], [2.684, 1.599, 18.712], [8.018, 0.334, 19.27], [4.076, 3.161, 18.599], [0.935, 1.713, 22.844], [2.649, 7.295, 17.223], [7.999, 3.623, 16.955], [2.686, 3.007, 22.469], [8.262, 4.352, 15.005], [7.934, 9.404, 22.894], [0.933, 9.405, 22.894], [0.679, 0.797, 19.122], [10.458, 8.526, 18.211], [9.447, 10.392, 18.04], [2.685, 8.258, 22.47], [4.437, 9.402, 22.893], [0.936, 4.155, 22.896], [5.499, 7.646, 17.321], [7.936, 1.712, 22.843], [4.488, 0.686, 19.21], [4.435, 1.711, 22.838], [2.686, 4.48, 21.08], [9.685, 1.758, 20.887], [6.186, 8.256, 22.466], [9.685, 8.256, 22.467], [5.603, 0.278, 12.895], [1.068, 8.316, 16.497], [2.322, 8.573, 14.9], [5.557, 3.541, 15.17], [0.983, 2.482, 15.754], [7.688, 3.168, 18.985], [6.46, 0.554, 15.737], [2.514, 4.533, 16.554], [5.616, 9.251, 15.491], [2.635, 0.832, 16.863], [6.328, 5.278, 14.634], [8.034, 9.962, 16.506]]}, "run_times": ["melt and quench of 2 cells with the learned potential PET-MAD, 64 runs (156 atoms): 2,024 to 5,084 s each on 4 vCPUs (AMD EPYC, Intel Xeon).", "r²SCAN relaxation, 128 runs (156 atoms): 91 to 918 s each on 16 vCPUs (AMD EPYC, Intel Xeon).", "HSE06 single point, 4 runs (156 atoms): 401 to 711 s each on 16 vCPUs (AMD EPYC, Intel Xeon)."]}